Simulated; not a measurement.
{"formula": "Ca2PtAu3Ge4", "space_group": "P-4m2", "property": "plasma frequency and Fermi velocity", "method": {"name": "r²SCAN", "program": "The DFT code and BoltzTraP2 26.3.1", "known_error": "In our tests on 28 metals, its plasma frequencies missed the measured ones by 13% in the median and were mostly too high, most of all in the magnets Fe and FeSn, at 1.7 and 2.6 times the measured."}, "notes": ["BoltzTraP2 interpolated the bands from 1650 irreducible k-points. The sums over the Fermi surface are at 300 K, without spin–orbit coupling. The plasma frequency is Drude's, unscreened. All electrons are taken to have one mean free path λ, which isn't calculated. Correlations that make electrons heavier are left out."], "values": {"plasma_frequency_eV": 5.12, "rms_fermi_velocity_1e5_m_per_s": 6.83, "resistivity_times_mean_free_path_1e-16_ohm_m2": 13.7, "lowest_plasma_frequency_eV": 4.13, "highest_plasma_frequency_eV": 5.55, "resistivity_times_mean_free_path_along_best_axis_1e-16_ohm_m2": 11.5, "resistivity_times_mean_free_path_along_worst_axis_1e-16_ohm_m2": 21.8}, "structure": {"cell": {"a": 4.376, "c": 10.544}, "sites": [["Ca", "2g", 0, 0.5, 0.2408], ["Pt", "1a", 0, 0, 0], ["Au", "1b", 0.5, 0.5, 0], ["Au", "2g", 0, 0.5, 0.6388], ["Ge", "1c", 0.5, 0.5, 0.5], ["Ge", "1d", 0, 0, 0.5], ["Ge", "2g", 0, 0.5, 0.8746]], "relaxed_in": "r²SCAN", "starting_structure": "a calculated one from the Alexandria database"}, "ground_state": {"method": "r²SCAN", "program": "dft", "energy_above_hull_meV_per_atom": 69, "magnetic_order": "none"}, "notes_on_the_results": {"notes": ["The plasma frequency is 5.55 eV in the ab plane and 4.13 along c, with a root mean square of 5.12. On their own k-mesh, these sums have 0.43 states per eV and atom at the Fermi level.", "The resistivity times λ is 11.5 × 10⁻¹⁶ Ω m² in the ab plane and 21.8 along c, with a harmonic mean of 13.7."]}, "run_times": {"this_property": ["r²SCAN single point with band energies (10 atoms, 256 k-points, bands at 50 k-points): 32 s on 4 vCPUs (AMD EPYC).", "r²SCAN single point with band energies, 9 runs (10 atoms, 256 k-points): from 17 s (bands at 115 k-points) to 63 s (bands at 320 k-points) on 16 vCPUs (AMD EPYC), summing to 5.0 min.", "BoltzTraP2, band interpolation and Boltzmann transport, 5 runs (10 atoms, 6 bands): from 9 s (50 irreducible k-points) to 26 s (1,650 irreducible k-points) on 4 vCPUs (Intel Xeon), summing to 68 s.", "Together these used 86 vCPU-minutes."]}}